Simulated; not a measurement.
{"formula": "BaTiO3", "space_group": "P4mm", "property": "point defect", "of": {"defect": "Co on Ti's site"}, "method": {"name": "r²SCAN supercell at one k-point, searched from several starting structures in PBEsol, corrected for its size, and set against HSE06's band edges, with the energies of the states that are stable or nearly so from a larger supercell of 130 atoms", "program": "VASP 6.6.1, with our DFT code for the band edges and the permittivity, and pydefect 0.10.1 for the correction", "known_error": "Twenty-nine levels of Ti to Cu, nearly all in tetrahedral semiconductors, were 0.2 eV from measured ones on average, but both in gaps of over 3.5 eV were 0.8 too high; formation energies were 0.5 eV off for Schottky and Frenkel pairs, nearly all in halides, and a like calculation of neutral oxygen vacancies was 0.8 eV off; those tests had no larger supercell. This method failed a later check on 3d metals on a host atom's site, though it would have passed without the cases in Ge. It missed 8 of 35 measured levels, and we allowed at most a fifth. With each missed one put at a band edge, it was off by 19% of the gap on average, and a guess of mid-gap by 23%. That leaves out 10 more, which it hadn't been run for. Of the 19 in hosts other than Ge it missed 1, and was off by 10%, against that guess's 24%."}, "notes": ["Charges from +3 to −3 were calculated, in a supercell of 60 atoms whose images lie 9.8 Å apart. There, at one mean-value k-point, away from Γ, VASP relaxed 42 defect structures with PBEsol, and then, with r²SCAN, the best at each charge that the defect held. A relaxation stops, often at its first step in the second functional, once it is predicted to gain under 4 meV more in the first or 8 meV in the second, and that gain is counted. One that runs out of steps may have up to 50 meV left. The size correction (after Kumagai and Oba) uses a static permittivity taken as 21 to over 200 by axis. In our DFT code's perturbation theory with r²SCAN a polar vibration is imaginary, at 129i cm⁻¹, so the crystal has no static permittivity of its own, and that vibration is taken as real and very soft.", "The remaining notes are on the crystal's structure and ground state.", "The gap in r²SCAN is typically 20 to 30% too narrow, by our tests."], "caution": "Some of these results are doubtful; see the notes after them.", "structure": {"cell": {"a": 3.972, "c": 4.113}, "sites": [["Ba", "1a", 0, 0, 0], ["Ti", "1b", 0.5, 0.5, 0.4819], ["O", "1b", 0.5, 0.5, 0.0391], ["O", "2c", 0.5, 0, 0.5222]], "relaxed_in": "r²SCAN", "starting_structure": "a measured one from the Crystallography Open Database"}, "values": {"host_band_gap_eV": 3.31, "stable_charges": null, "transition_levels": [{"charges": "+2/+1", "above_valence_band_eV": null, "below_conduction_band_eV": null}, {"charges": "+1/0", "above_valence_band_eV": null, "below_conduction_band_eV": null}, {"charges": "0/-1", "above_valence_band_eV": 1.02, "below_conduction_band_eV": 2.29}, {"charges": "-1/-2", "above_valence_band_eV": 1.66, "below_conduction_band_eV": 1.65}, {"charges": "-2/-3", "above_valence_band_eV": 3.06, "below_conduction_band_eV": 0.25}], "formation_energy_with_fermi_level_at_valence_band_top_eV": {"+2": null, "+1": null, "0": 1.18, "-1": 2.2, "-2": 3.86, "-3": 6.92}, "formation_energy_with_fermi_level_in_mid_gap_eV": 0.54, "growth_for_these_energies": {"favours_the_defect": "most", "chemical_potentials_from_elements_at_0_K_eV": {"Co": -1.97, "Ti": -8.74}, "in_equilibrium_with": ["solid BaCoO₃ from the Materials Project"]}, "unpaired_electrons": {"+2": 3, "+1": null, "0": null, "-1": 4, "-2": 3, "-3": 2}, "capture_of_a_carrier": {"charge_before": -2, "captures": "hole", "zero_phonon_line_eV": 1.66, "relaxation_energy_eV": 0.74, "mean_phonon_energy_meV": 68, "huang_rhys_factor": 10.9, "classical_barrier_to_nonradiative_capture_eV": 0.29, "emission_peak_if_radiative_eV": 0.92, "emission_width_at_300_K_eV": 0.57}}, "ground_state": {"method": "r²SCAN", "program": "our DFT code", "energy_above_hull_meV_per_atom": 0, "magnetic_order": "none"}, "notes_on_the_results": {"notes": ["By its imaginary polar vibration the perfect crystal would distort at 0 K, and these numbers are for the undistorted form.", "Aligned by the mean electrostatic potential, HSE06's valence-band top lies 0.71 eV below r²SCAN's, and its conduction-band bottom 0.42 eV above r²SCAN's, whose gap is 2.18 eV with the supercell's settings. Unless it is said below, a deep level stays put while those edges move, so its depth changes by that edge's shift.", "With r²SCAN, VASP also relaxed the states that are stable or nearly so in a larger supercell, of 130 atoms whose images lie 12.6 Å apart, and corrected them likewise. That changed their energies by +0.07 eV at +1, +0.02 eV at 0, +0.03 eV at −1, +0.10 eV at −2 and +0.12 eV at −3. The results include those changes, while the structures, the relaxation that follows a capture and the energy of any state that wasn't run there are the first cell's. Counting from the valence-band top, the first cell alone gave (+2/+1) at 0.64 eV; (+1/0) at 0.95 eV; (0/−1) at 1.01 eV; (−1/−2) at 1.60 eV; (−2/−3) at 3.05 eV. Not all of that is settled.", "Not every state passed its checks in the larger supercell: at a charge of +3, a carrier spread further into the band's own states there; at a charge of +2, a carrier that was held in the first cell didn't stay localised there. So that cell gives no settled energy at a charge of +3 or +2. Any figure for those charges is only rough, and takes its change from the nearest states that passed, as +0.07 eV at +3 and +0.07 eV at +2. That leaves the list of stable charges and the levels (+2/+1) and (+1/0) unsettled.", "At a charge of −1, with four unpaired electrons and 76% of the atoms' spin on one Co, it has 6 O at 1.92 to 2.28 Å, where Ti had 6 O at 1.82 to 2.29 Å. At a charge of −2, with three unpaired electrons and 87% of the atoms' spin on one Co, it has 6 O at 2.06 to 2.24 Å, where Ti had 6 O at 1.82 to 2.29 Å. At a charge of 0, with five unpaired electrons and 65% of the atoms' spin on one Co, it has 5 O at 1.81 to 2.08 Å, where Ti had 5 O at 1.82 to 1.99 Å. At a charge of +1, with two unpaired electrons and 65% of the atoms' spin on one Co, it has 5 O at 1.78 to 2.04 Å, where Ti had 5 O at 1.82 to 1.99 Å. At a charge of −3, with two unpaired electrons and 76% of the atoms' spin on one Co, it has 6 O at 2.09 to 2.22 Å, where Ti had 6 O at 1.82 to 2.29 Å.", "At a charge of −2 the defect can capture a hole from the valence-band top, which frees 1.66 eV. The atoms then move, by 1.6 amu^½ Å in mass-weighted distance, and give 0.74 eV to phonons, so the emission peaks at 0.92 eV. Of that relaxation, 0.25 eV is the correction for the cell's size, mostly for the ions' polarisation beyond it. The motion and its forces are only those within the cell. By the forces that set off that motion, the phonons' mean energy is 68 meV, and so the Huang–Rhys factor is 11. That makes the band 0.53 eV wide at half its height in the cold, and 0.57 eV at 300 K. The two states' parabolas cross 0.29 eV up, which is the classical barrier to capture without light. Any error in HSE06's gap passes into these energies. Stiff modes rule the phonons' mean energy, so the Huang–Rhys factor is a lower bound. This isn't the light of a transition within Co's own d or f shells, which wasn't calculated. The hole is taken from its band's edge, though by this method it first traps itself in this crystal, by perhaps 0.20 eV, which would lower the zero-phonon line by as much. In our tests in GaN, this method's emission peaks were 0.15 to 0.9 eV too low.", "Where Co has a partly filled d or f shell, its levels are less sure, since r²SCAN misplaces such a shell. The spin isn't settled, since in the first supercell, with four unpaired electrons the charge of +1 lies only about 0.08 eV higher than with two; and with one unpaired electron the charge of 0 lies only about 0.09 eV higher than with five. That near the conduction-band bottom, and at so high a charge, (−2/−3) may not lie in the gap at all, given the error of the correction for the cell's size.", "This method gives each carrier all of its band edge's move from r²SCAN to HSE06, or none of it, though a carrier may really take a part. Carriers that several atoms near the defect share, or that spread widely only in the larger supercell, are given none, which may leave the calculated state too low at a charge of +3, +2, +1 and 0. Carriers in a wide orbital are given all of it, which raises the calculated state by 0.7 eV at a charge of +3, and may be too much. So the energy at a charge of +3, +2 or +1 turns on that, and isn't settled. That leaves the same results unsettled.", "These numbers aren't settled, and are only for information. Counted from the valence-band top, the runs put the level (+2/+1) at 0.64 eV and the level (+1/0) at 0.91 eV.", "O₂ is taken as no richer than at 1000 K and 1 bar, and all else is at 0 K. With the Fermi level less than 1.38 eV below the conduction-band bottom its energy is below zero, so it would form until it had pushed the Fermi level back.", "The level (−2/−3) lies inside r²SCAN's own conduction band, and would leave the gap if it moved with that edge to HSE06's. Its structure at a charge of +2 isn't described here, and may differ by bonds that are broken or made. Only the nearest neighbours are listed, so longer bonds may be left out. In such a compound of Ti, HSE06's gap may be too wide as well as too narrow, and the levels' depths err with it. The edges' error also passes into the formation energies of charged states, and of those with a shallow or localised carrier.", "Another form of this crystal is 2 meV per atom lower, so this one may be unstable to a distortion that this supercell can't hold.", "With two or more holes, this defect may have a lower structure than the search found, since two O atoms can then bond, and not every pair was tried. So the values that this is likeliest to change aren't given, and the others are for the structures that were found."]}, "run_times": {"this_property": ["Our DFT code, r²SCAN single point (5 atoms, 128 k-points): 5 s on 4 vCPUs (AMD EPYC).", "Our DFT code, HSE06 single point (5 atoms, 128 k-points): 11 s on 16 vCPUs (AMD EPYC).", "Our DFT code, r²SCAN single point with band energies (5 atoms, 250 k-points, bands at 4 k-points): 5 s on 4 vCPUs (AMD EPYC).", "Our DFT code, r²SCAN DFPT Γ-point phonons, permittivity and Born charges with their ground state (5 atoms, 250 k-points, further k-points of its own for the field's response): 31 s on 4 vCPUs (Intel Xeon).", "pydefect, finite-size charge corrections, 54 runs: 2 to 8 s each on 4 vCPUs, summing to 2.3 min.", "Its runs, timed or not, include those on the perfect crystal, and any on an element, but not those behind its hull of competing phases."]}}